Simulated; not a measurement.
{"material": "amorphous Ge₂₃Sb₂₂Se₅₅", "family": "infrared chalcogenide glasses", "design": {"base": "Se", "second": "Sb", "second_percent": 22, "third": "Ge", "third_percent": 23, "fourth": null, "fourth_percent": 0}, "nominal_atomic_percent": {"Ge": 23.0, "Sb": 22.0, "Se": 55.0}, "method": "One cell of this glass, which learned potentials quenched from the melt and DFT then relaxed. One cell's values scatter about the glass's. The melts were cooled under a load, which was chosen to bring six trial glasses near their measured densities. So fast a quench leaves more disorder than a real glass has, and the composition may really crystallise or unmix. VASP then calculated the cells in r²SCAN+rVV10 at one k-point, without spin. A cell counts as relaxed if no force is over 0.15 eV/Å. A learned potential proposes how the ions follow a strain or a field, and directions in which it slides are pinned. That can leave one cell's modulus a fifth too high. The moduli are Voigt's averages, an upper bound. Neighbours are counted within 0.4 Å of the sum of their covalent radii but not across four-membered rings, and their means are over the atoms. The mean bond length averages each kind of bond's median. The formation energy is from the elements' crystals and molecules, whose runs had their own cutoff and k-meshes, with no correction. The electrons' responses are plain r²SCAN's. The spectrum is of independent electrons on a finer mesh, with the empty bands raised by HSE06's shift. Tauc's line is fitted where α is 100,000 to 400,000 per cm. The index is at 1550 nm, from that spectrum alone. The index leaves out the defects' absorption, below the Tauc gap or under 0.25 eV in r²SCAN. A nearly gapless cell's index can be a fifth from the others'.", "check_against_measurements": {"summary": "Against measurements on chalcogenide films and glasses, this method's mean error, and its root-mean-square error in a change, were: density 3% low and 4% (32 cases, and 1 with no value); Young's modulus 14% low and 20% (32 cases); index 7% high and 11% (18 cases); dielectric constant κ 4% high and 24% (8 cases, and 2 with no value); Tauc gap 22% low and 29% (27 cases). Over amorphous materials of all sorts, they were 1% high and 2% for 50 bond lengths, and 1% high and 13% for 53 coordination numbers. Between like materials the Tauc gap did no better than predicting no change. There were too few cases to judge dielectric constant κ. No formation energy or thermal conductivity was compared.", "properties": {"density": {"bar": "met", "least_change_taken_as_resolved": "10%"}, "Young's modulus": {"bar": "missed, with an error in a change of 20%, against a bar of 13% and 44% for predicting no change", "least_change_taken_as_resolved": "22%"}, "refractive index": {"bar": "missed, with an error in a change of 11%, against a bar of 3.5% and 22% for predicting no change", "least_change_taken_as_resolved": "13%"}, "mean bond length": {"bar": "missed, with an error in a change of 2.7% among films, against a bar of 2% and 22% for predicting no change", "least_change_taken_as_resolved": "4%"}, "mean coordination number": {"bar": "missed, with an error in a change of 13% (15% among films), against a bar of 10% and 69% for predicting no change", "least_change_taken_as_resolved": "17%"}}, "failed": {"Tauc gap, between like materials": "an error in a change of 29%, against a bar of 9% and 24% for predicting no change"}}, "atoms_in_the_cell": {"Ge": 23, "Sb": 22, "Se": 55}, "density_g_per_cm3": 4.922, "youngs_modulus_gpa": 19.4, "mean_coordination": 2.72, "mean_bond_length_angstrom": 2.544, "formation_energy_ev_per_atom": -0.154, "bulk_modulus_gpa": 17.397, "shear_modulus_gpa": 7.381, "failures": [], "structure_from_the_learned_potential": {"cubic_cell_side_angstrom": 14.255, "positions_angstrom": {"Ge": [[8.59, 9.481, 0.779], [2.678, 10.761, 1.295], [1.077, 13.529, 3.755], [4.478, 9.313, 7.522], [3.968, 0.949, 1.872], [2.92, 12.597, 8.71], [13.259, 3.755, 1.43], [9.538, 4.204, 4.017], [4.084, 7.342, 9.08], [7.803, 6.97, 12.548], [7.013, 0.28, 3.925], [12.683, 13.843, 6.502], [1.613, 3.016, 13.072], [5.206, 13.513, 8.735], [10.308, 11.171, 7.283], [7.744, 2.931, 1.32], [7.411, 6.961, 8.565], [2.898, 6.184, 6.127], [9.449, 7.175, 6.484], [6.219, 11.755, 1.234], [5.295, 3.088, 1.673], [14.133, 1.454, 7.497], [14.043, 8.878, 13.601]], "Sb": [[11.109, 8.826, 13.806], [12.702, 8.029, 8.23], [12.413, 7.389, 4.466], [4.843, 1.905, 11.546], [4.441, 8.163, 11.565], [9.043, 3.621, 11.92], [1.742, 8.926, 4.248], [3.392, 2.507, 9.075], [7.526, 10.276, 3.157], [8.249, 3.416, 7.986], [0.461, 7.156, 1.253], [12.349, 12.062, 12.283], [0.663, 4.457, 10.202], [9.59, 13.187, 0.836], [6.946, 6.381, 2.984], [2.272, 11.722, 11.109], [10.925, 2.929, 6.769], [1.871, 3.059, 4.584], [12.285, 0.693, 2.34], [10.365, 14.231, 9.378], [7.168, 12.51, 7.19], [1.18, 8.156, 11.517]], "Se": [[12.019, 2.169, 0.198], [6.75, 9.961, 7.075], [9.185, 5.394, 9.373], [10.68, 10.196, 11.656], [8.757, 12.021, 9.229], [13.258, 9.307, 6.055], [6.767, 8.029, 0.155], [10.779, 14.111, 11.949], [7.402, 4.835, 5.038], [13.337, 12.505, 4.628], [0.516, 0.166, 1.666], [5.177, 1.349, 7.618], [5.421, 5.445, 8.67], [9.935, 8.231, 4.254], [6.802, 4.832, 12.512], [12.365, 12.336, 8.407], [0.507, 10.125, 10.007], [4.343, 11.491, 14.049], [11.826, 11.872, 0.607], [8.284, 1.739, 13.598], [10.24, 8.934, 8.391], [2.807, 11.886, 3.428], [4.419, 7.92, 5.46], [13.518, 6.434, 11.216], [12.349, 5.922, 1.188], [11.762, 5.967, 6.882], [8.953, 1.792, 3.112], [5.218, 2.051, 3.91], [2.108, 0.547, 5.468], [4.53, 10.539, 10.508], [6.326, 14.159, 1.505], [2.865, 1.008, 13.031], [7.945, 11.541, 13.733], [12.325, 2.33, 8.959], [0.332, 3.608, 6.626], [10.142, 6.698, 12.537], [13.866, 2.737, 11.866], [5.562, 13.713, 11.097], [13.729, 9.149, 2.725], [1.184, 6.3, 4.495], [8.855, 5.083, 1.601], [8.184, 1.836, 10.12], [3.928, 4.108, 5.864], [3.209, 8.591, 2.025], [4.75, 5.375, 2.026], [10.465, 0.381, 6.029], [1.913, 6.808, 8.234], [7.103, 8.379, 10.748], [0.758, 11.035, 14.216], [12.912, 2.904, 3.638], [2.734, 4.739, 11.836], [1.513, 0.523, 9.1], [1.381, 3.852, 1.031], [2.81, 10.966, 6.933], [9.243, 12.192, 3.259]]}}, "structure_relaxed_by_dft": {"cubic_cell_side_angstrom": 14.314, "positions_angstrom": {"Ge": [[8.548, 9.62, 1.023], [2.576, 10.815, 1.308], [1.114, 13.425, 4.043], [4.357, 9.396, 7.53], [3.762, 1.052, 1.367], [2.497, 12.984, 8.342], [13.438, 3.645, 1.379], [9.69, 4.294, 3.815], [4.358, 7.428, 9.05], [7.851, 7.211, 12.769], [6.872, 0.385, 3.799], [12.724, 13.962, 6.506], [1.73, 3.026, 13.147], [4.995, 13.435, 8.805], [10.405, 10.747, 7.564], [7.764, 3.036, 1.294], [8.044, 7.408, 8.646], [2.767, 6.134, 6.249], [9.082, 7.01, 6.037], [6.104, 11.986, 1.13], [5.303, 3.043, 1.851], [0.274, 1.138, 7.825], [14.099, 8.867, 13.534]], "Sb": [[11.261, 9.08, 14.091], [12.689, 7.445, 7.873], [12.259, 7.312, 4.156], [5.554, 1.734, 11.797], [4.58, 8.348, 11.549], [9.197, 3.938, 11.863], [1.677, 8.92, 4.349], [4.33, 2.855, 9.371], [7.245, 10.673, 3.184], [8.179, 3.378, 8.057], [0.487, 7.111, 1.13], [12.352, 12.327, 12.362], [0.793, 4.305, 10.202], [9.48, 13.317, 0.747], [6.769, 6.53, 2.903], [2.083, 11.827, 10.806], [10.783, 2.552, 6.801], [1.716, 3.009, 4.829], [12.436, 0.631, 2.538], [10.329, 14.113, 9.268], [7.111, 12.361, 7.399], [1.11, 8.186, 11.351]], "Se": [[12.375, 1.875, 0.232], [6.629, 9.86, 6.909], [9.477, 5.345, 9.227], [10.569, 10.473, 12.043], [8.734, 11.683, 9.338], [12.977, 9.135, 5.909], [6.706, 8.114, 0.363], [10.715, 14.244, 11.908], [7.672, 5.053, 5.125], [13.488, 12.3, 4.814], [0.617, 0.127, 1.99], [5.608, 1.206, 7.757], [5.998, 5.926, 8.324], [9.745, 8.137, 3.874], [6.899, 5.066, 12.449], [12.274, 12.429, 8.514], [0.266, 10.167, 9.901], [4.216, 11.584, 14.084], [11.836, 12.182, 0.652], [8.748, 2.045, 13.724], [10.944, 8.856, 9.108], [2.836, 11.828, 3.495], [4.208, 7.86, 5.449], [13.603, 6.388, 11.113], [12.52, 5.747, 0.817], [11.263, 5.778, 6.35], [8.95, 1.879, 3.085], [5.407, 2.282, 4.106], [2.186, 0.496, 5.709], [4.288, 10.589, 10.248], [6.22, 0.077, 1.237], [3.12, 1.056, 13.173], [7.882, 11.583, 13.785], [12.094, 2.019, 8.987], [0.063, 3.388, 6.775], [10.187, 6.958, 12.822], [13.985, 2.749, 12.047], [5.731, 13.595, 11.138], [13.758, 9.062, 2.604], [0.996, 6.295, 4.663], [8.687, 5.279, 1.583], [8.165, 2.041, 10.349], [3.777, 4.044, 6.142], [3.119, 8.622, 2.035], [4.667, 5.338, 1.976], [10.245, 0.072, 6.083], [2.124, 6.706, 8.495], [7.165, 8.761, 11.097], [0.675, 11.04, 14.245], [12.941, 3.019, 3.62], [2.806, 4.748, 11.886], [2.215, 1.455, 9.694], [1.526, 3.706, 1.116], [2.722, 10.945, 6.866], [9.251, 12.299, 3.18]]}}, "run_times": ["melt and quench on a learned NEP in LAMMPS, and an anneal on PET-MAD-S 1.6, 6 runs (100 atoms): 1,056 to 1,681 s each on 4 vCPUs (AMD EPYC).", "r²SCAN+rVV10 relaxation in VASP, 6 runs (100 atoms): 877 to 1,812 s each on 16 vCPUs (AMD EPYC, Intel Xeon).", "r²SCAN response to a field in VASP, 4 runs (100 atoms): 2,093 to 4,800 s each on 16 vCPUs (AMD EPYC).", "r²SCAN+rVV10 force constants in VASP, 3 runs (100 atoms): 549 to 954 s each on 16 vCPUs (AMD EPYC).", "r²SCAN+rVV10 elastic constants in VASP, 6 runs (100 atoms): 673 to 2,321 s each on 16 vCPUs (AMD EPYC, Intel Xeon).", "HSE06 levels in VASP, 4 runs (100 atoms): 160 to 233 s each on 16 vCPUs (AMD EPYC).", "r²SCAN optical spectrum in VASP, 4 runs (100 atoms): 427 to 1,017 s each on 16 vCPUs (AMD EPYC, Intel Xeon)."]}